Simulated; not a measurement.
{"formula": "Al7BN8", "space_group": "Cm", "property": "doping limits", "method": {"name": "r²SCAN supercells of the charged native defects, at one k-point, corrected for their size, and set against HSE06's band edges, with the energies of some that come near setting a limit from a larger supercell of 240 atoms", "program": "VASP 6.6.1, with our DFT code for the band edges and the permittivity, and pydefect 0.10.1 for the correction", "known_error": "Where two crystals' limits differed by 0.75 eV or more, the one with the lower value had reached the higher measured carrier density in 26 of 26 p-type pairs, mostly against three oxides, and 36 of 47 n-type ones, and in wide gaps the limits can be too hopeful by 0.7 eV or more."}, "notes": ["A limit is the Fermi level at which the first of these native defects costs nothing, and says nothing of whether a dopant dissolves or is shallow.", "The remaining notes are on the crystal's structure and ground state.", "The gap in r²SCAN is typically 20 to 30% too narrow, by our tests."], "caution": "Some of these results are doubtful; see the notes after them.", "values": {"host_band_gap_eV": 5.09, "p_type_limit_above_valence_band_eV": null, "n_type_limit_below_conduction_band_eV": 0.97, "growth_for_these_limits": "the best for each doping"}, "structure": {"cell": {"a": 9.765, "b": 6.091, "c": 7.182, "beta": 132.7}, "sites": [["Al", "2a", 0, 0, 0], ["Al", "2a", 0.0951, 0, 0.6771], ["Al", "2a", 0.5158, 0, 0.004], ["Al", "4b", 0.2637, 0.2519, 0.5113], ["Al", "4b", 0.3422, 0.2446, 0.1726], ["B", "2a", 0.5887, 0, 0.6741], ["N", "2a", 0.3235, 0, 0.0039], ["N", "2a", 0.4203, 0, 0.6709], ["N", "2a", 0.7938, 0, 0.9766], ["N", "2a", 0.9055, 0, 0.6749], ["N", "4b", 0.0727, 0.2707, 0.5221], ["N", "4b", 0.1504, 0.2458, 0.1743]], "relaxed_in": "r²SCAN", "starting_structure": "an ordered model of a disordered alloy, made by putting other elements into a structure from the Materials Project or the Crystallography Open Database and relaxing it with the learned potential PET-OMat"}, "ground_state": {"method": "r²SCAN", "program": "our DFT code", "energy_above_hull_meV_per_atom": 136, "magnetic_order": "none"}, "notes_on_the_results": {"notes": ["The limits are from vacancies of Al, B and N; the vacancy of a whole BN₄ ion; interstitial Al, B and N; the antisites N on Al, N on B, Al on N and B on N. Of the sites of Al and N, only three each were calculated. Net charges are in brackets, with any spin. With its electrons paired, each is taken at its usual charges, or, if it has none, at growing charges of both signs, up to one that is too great for it, and beyond 4 only as far as its ions' full charges lead. Unpaired electrons are tried where one of those states has a level for them. A listed state needn't be the defect's stable one anywhere in the gap, and at a high charge may include carriers that the host traps beside it. No molecular ion was calculated as an interstitial. The supercell has 96 atoms, and its images lie 9.8 Å apart. There, at one mean-value k-point, away from Γ, VASP relaxed 232 defect structures with PBEsol, and then, with r²SCAN, each defect's best at each charge that it held. A relaxation stops, often at its first step in the second functional, once it is predicted to gain under 4 meV more in the first or 8 meV in the second, and that gain is counted. One that runs out of steps may have up to 50 meV left. The size correction (after Kumagai and Oba) uses a static permittivity of 8.9 to 9.6 by axis.", "Aligned by the mean electrostatic potential, HSE06's valence-band top lies 0.67 eV below r²SCAN's, and its conduction-band bottom 0.06 eV above r²SCAN's, whose gap is 4.35 eV with the supercell's settings. The chemical potentials are bounded by the crystal's competing phases, calculated in our DFT code with r²SCAN at 0 K, and by N₂ at 1000 K and 1 bar, with free energies from CODATA and the NIST-JANAF tables. Any lower form of its own formula is ignored. These energies put the crystal 136 meV per atom above its competing phases of other formulas, so it is taken as level with them, which narrows the chemical potentials' range or fixes them. No growth is in equilibrium with so unstable a crystal. Its own atoms' chemical potentials are on average 0.14 eV higher than those that are used, and one element's may be many times that, which could shift a limit either way.", "With r²SCAN, VASP also relaxed the defects that come within 0.2 eV of setting the n-type limit in a larger supercell, of 240 atoms whose images lie 14.4 Å apart, and corrected them likewise. That changed their energies by −0.60 eV for the B vacancy (3−). The results include those changes, while the structures and the other defects' energies are the first cell's. The first cell alone gave an n-type limit of 0.77 eV. In our tests, doubling the cell once more moved such defects' pinning levels by 0.03 eV on average, either way, and by 0.16 at most.", "p-type limit: not settled, since the atoms didn't settle around one form of interstitial Al (3+), which might pin first. The structures that did settle put it at 1.13 eV or more, counted from the valence-band top into the gap. With the Fermi level at that value, interstitial B (3+) costs nothing. This is with chemical potentials, counted from the elements at 0 K, of −2.23 eV for Al, −1.73 eV for B and −1.03 eV for N, in equilibrium with N₂ gas at 1000 K and 1 bar, solid AlN from the Materials Project and solid BN from the Materials Project.", "In that growth, with the Fermi level at the valence-band top, the formation energies, in the order in which the donors would pin it, are −3.40 eV for interstitial B (3+), −2.83 eV for interstitial Al (3+), −1.64 eV for the N vacancy (3+), −0.89 eV for the N vacancy (2+, spin 1/2), −0.15 eV for interstitial B (2+, spin 1/2), −0.17 eV for Al on N (4+), 0.18 eV for Al on N (5+, spin 1/2), 0.48 eV for Al on N (6+), 0.49 eV for interstitial N (3+), 0.27 eV for the N vacancy (+), 0.71 eV for interstitial Al (2+, spin 1/2), 1.53 eV for Al on N (3+, spin 1/2), 4.11 eV for the BN₄ vacancy (8+, spin 1/2), 1.09 eV for interstitial N (2+, spin 1/2), 5.37 eV for the BN₄ vacancy (9+), 3.58 eV for N on Al (4+), 3.08 eV for N on Al (3+, spin 1/2), 3.64 eV for N on Al (2+), 4.09 eV for Al on N (2+), 4.14 eV for N on B (2+), 2.37 eV for interstitial N (+), 4.75 eV for N on B (+, spin 1/2), 5.55 eV for N on Al (+, spin 1/2) and 7.46 eV for Al on N (+, spin 1/2). Where a defect costs more at a greater charge, by these energies it never takes that charge with the Fermi level in the gap. For a lower form of Al on N (6+) there is only a rough estimate from PBEsol, by which it would pin the Fermi level later. Interstitial B (3+) has 3 N at 1.46 Å.", "n-type limit: 0.97 eV, counted from the conduction-band bottom into the gap. With the Fermi level there, the B vacancy (3−) costs nothing. This is with chemical potentials, counted from the elements at 0 K, of −0.50 eV for Al, 0.00 eV for B and −2.76 eV for N, in equilibrium with elemental B, solid AlN from the Materials Project and solid BN from the Materials Project.", "In that growth, with the Fermi level at the conduction-band bottom, the formation energies, in the order in which the acceptors would pin it, are −2.90 eV for the B vacancy (3−), −0.02 eV for interstitial N (3−), 0.04 eV for the B vacancy (2−, spin 1/2), 0.50 eV for the Al vacancy (3−), 0.80 eV for B on N (2−), 2.84 eV for the N vacancy (3−), 2.16 eV for the N vacancy (2−, spin 1/2), 2.28 eV for interstitial N (2−, spin 1/2), 2.56 eV for the Al vacancy (2−, spin 1/2), 5.74 eV for N on Al (4−), 1.73 eV for B on N (−, spin 1/2), 5.50 eV for N on Al (3−, spin 1/2), 2.14 eV for the N vacancy (−), 11.52 eV for Al on N (4−), 3.09 eV for interstitial N (−), 10.92 eV for Al on N (3−, spin 1/2), 7.57 eV for Al on N (2−), 8.35 eV for N on Al (2−), 7.79 eV for Al on N (−, spin 1/2) and 9.26 eV for N on Al (−, spin 1/2). Where a defect costs more at a greater charge, by these energies it never takes that charge with the Fermi level in the gap. Around the B vacancy (3−), its 4 nearest N (at first 1.63 to 1.71 Å away) move about 0.55 Å outwards.", "HSE06 often falls short in a gap this wide. DD-RSH-CAM, a hybrid whose exact exchange follows the crystal's screening in r²SCAN, puts the band edges 6.0 eV apart, by our DFT code and without spin–orbit coupling. With its edges in place of HSE06's, the same defects would give an n-type limit of 1.24 eV. In our tests on four oxides and nitrides, published n-type limits lay within about 0.2 eV of DD-RSH-CAM's, and three p-type ones between the two hybrids'.", "N on Al (6−) and N on Al (5−) are left out, since each doesn't hold that charge here, and gives electrons to the conduction band or to distant atoms. Whether a defect holds a charge was tested only in PBEsol or r²SCAN, so a state that is left out might be held with the Fermi level between r²SCAN's band edge and HSE06's."]}, "run_times": {"this_property": ["Our DFT code, r²SCAN single point (16 atoms, 4×4×4 k-mesh): 10 s on 4 vCPUs (AMD EPYC).", "Our DFT code, HSE06 single point (16 atoms, 32 k-points): 18 s on 16 vCPUs (AMD EPYC).", "Our DFT code, r²SCAN single point with band energies (16 atoms, 108 k-points, bands at 4 k-points): 11 s on 4 vCPUs (AMD EPYC).", "Our DFT code, r²SCAN DFPT Γ-point phonons, permittivity and Born charges with their ground state (16 atoms, 4×4×4 k-mesh, further k-points of its own for the field's response): 24 s on 16 vCPUs (AMD EPYC).", "pydefect, finite-size charge corrections, 277 runs: 1 to 3 s each on 4 vCPUs, summing to 10 min.", "Our DFT code, r²SCAN DFPT permittivity and Born charges with their ground state (16 atoms, 4×4×4 k-mesh, further k-points of its own for the field's response): 8 s on 16 vCPUs (AMD EPYC).", "Our DFT code, RPA@r²SCAN dielectric matrix at one q-point with its ground state (16 atoms, 4 k-points, 655 empty bands, 150 eV screening cutoff): 11 s on 16 vCPUs (AMD EPYC).", "Our DFT code, DD-RSH-CAM single point (16 atoms, 32 k-points): 24 s on 16 vCPUs (AMD EPYC).", "Its runs, timed or not, include those on the perfect crystal, and any on an element, but not those behind its hull of competing phases."]}}